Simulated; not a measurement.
{"formula": "RbMnTc2O8", "space_group": "P-3", "property": "Bader charges", "method": {"name": "r²SCAN, with Bader's analysis of the density", "program": "our DFT code", "known_error": "In our tests on over 100 crystals, our DFT code's and VASP's mean charges of an element differed by 0.01 e in the median, and by about 0.3 e at most, in perchlorates, where our DFT code's match a calculation with all the electrons."}, "notes": ["Sites are numbered by element in the order of the structure's list, and are given only where an element's atoms differ by 0.05 e or more.", "A Bader charge is not an oxidation state: in a salt it's usually smaller, and in an alloy it also counts how the atoms share the space.", "Our own script averages the atoms' charges, and gives any maximum of the density on a bond between two like atoms of a non-metal or metalloid to those atoms.", "Electrons between the atoms, as in an electride, count as an atom's unless the density has a maximum there.", "The remaining notes are on the crystal's structure and ground state.", "Without a U, r²SCAN can turn an insulating oxide or halide with moments into a metal.", "r²SCAN can give a metal moments that are too large, or that the real one lacks, and can choose the wrong order."], "caution": "The crystal's structure or ground state is in some doubt; see the notes after the results.", "values": {"mean_charges_e": {"Rb": 0.9, "Mn": 1.69, "Tc": 2.48, "O": -0.94}, "charges_of_unlike_sites_e": {"O1": -0.87, "O2": -0.97}, "mean_basin_volumes_Å3": {"Rb": 25.5, "Mn": 8.9, "Tc": 12.1, "O": 17.7}}, "structure": {"cell": {"a": 5.574, "c": 7.65}, "sites": [["Rb", "1a", 0, 0, 0], ["Mn", "1b", 0, 0, 0.5], ["Tc", "2d", "1/3", "2/3", 0.265], ["O", "2d", "1/3", "2/3", 0.0402], ["O", "6g", 0.0945, 0.3338, 0.3385]], "relaxed_in": "r²SCAN", "starting_structure": "a calculated one from the Alexandria database"}, "ground_state": {"method": "r²SCAN", "program": "our DFT code", "energy_above_hull_meV_per_atom": 108, "magnetic_order": "ferromagnetic"}, "notes_on_the_results": {"notes": ["The basins leave out 3% of the cell, where the density is under 0.001 electrons per bohr³.", "The remaining notes are on the crystal's structure and ground state.", "The Mn ions lie on a symmetry axis and, by a rough count from the net moment, may have their d level partly filled. Uniform strains that split it led to no clearly lower state, but no run started from a Jahn–Teller distortion that alternates from ion to ion. So r²SCAN could have missed a gap that needs such a distortion, or an order of the orbitals or charges.", "The ground state's Fermi level lies about 0.2 eV above a gap of about 0.8 eV, with 1 electron between them for every 12 atoms."]}, "run_times": {"this_property": ["Our DFT code, r²SCAN single point with Bader charges (12 atoms, 486 k-points, spin-polarised): 15 s on 16 vCPUs (AMD EPYC)."]}}